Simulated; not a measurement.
{"formula": "SiOF2", "space_group": "Pnna", "property": "band gap", "method": {"name": "HSE06, without phonons or spin–orbit coupling, but for the values that name the coupling", "program": "dft"}, "values": {"band_gap_eV": 8.41, "gap_type": "direct", "valence_top_at": "Γ", "conduction_bottom_at": "Γ", "least_direct_gap_eV": 8.41, "band_gap_with_spin_orbit_eV": 8.41}, "structure": {"cell": {"a": 4.6, "b": 4.613, "c": 12.118}, "sites": [["Si", "4c", 0.25, 0, 0.1745], ["O", "4d", 0.1063, 0.25, 0.25], ["F", "8e", 0.0107, 0.6431, 0.3994]], "relaxed_in": "r²SCAN+rVV10", "starting_structure": "a calculated one from the Alexandria database"}, "ground_state": {"method": "r²SCAN+rVV10", "program": "dft", "energy_above_hull_meV_per_atom": 63, "band_gap_eV": 7.17, "magnetic_order": "none"}, "notes_on_the_results": {"notes": ["Spin–orbit coupling doesn't change the gap in r²SCAN on this structure, and so is taken not to change HSE06's.", "The remaining notes are on the crystal's structure and ground state.", "The crystal lies 63 meV per atom above another structure of this formula, one from our own calculations in space group P2_12_12_1."], "on_the_method": {"known_error": "In our tests on 19 crystals other than halides to which it gave over 6 eV, HSE06 missed the measured gap, mostly an edge of absorption, by 0.65 eV on average, and was usually too narrow."}}, "run_times": {"this_property": ["HSE06 single point with band energies (16 atoms, 18 k-points, bands at 6 k-points): 13 s on 16 vCPUs (AMD EPYC).", "r²SCAN single point, 2 runs (16 atoms): 7 s (32 k-points) and 14 s (168 k-points) on 4 vCPUs (AMD EPYC).", "r²SCAN single point with band energies (16 atoms, 32 k-points, bands at 69 k-points): 9 s on 16 vCPUs (AMD EPYC).", "r²SCAN single point with band energies (16 atoms, 32 k-points, bands at 4 k-points): 9 s on 4 vCPUs (AMD EPYC).", "r²SCAN+SOC single point with band energies (16 atoms, 32 k-points, with a search for the band edges over many further k-points): 10 s on 16 vCPUs (AMD EPYC).", "Together these used 11 vCPU-minutes.", "Of these, the runs added for a study of the band edges with spin–orbit coupling (methods run: r²SCAN, r²SCAN+SOC) used 7.1 vCPU-minutes.", "A calculation may also rest on runs that weren't added for it."]}}